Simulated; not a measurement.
{"formula": "Ba3Ti2O7", "space_group": "I4/mmm", "property": "refractive index and optical absorption", "method": {"name": "r²SCAN by independent particles, moved to HSE06's gap, without excitons, local fields, phonons or spin–orbit coupling", "program": "dft", "known_error": "In our tests on 54 crystals with direct gaps over 1.2 eV, it missed the refractive index measured below the gap by 3% on average, while Abbe numbers were about a quarter too high, and absorption near the edge was often only half the measured."}, "notes": ["The onsets share the error of HSE06's gap. In our tests on 25 oxides of early transition metals to which it gave 2 to 4 eV, HSE06 missed the measured gap, mostly an edge of absorption, by 0.4 eV on average, and was usually too wide.", "Coordinates of k are in the reciprocal axes of the conventional cell.", "The remaining notes are on the crystal's structure and ground state.", "The gap in r²SCAN is typically 20 to 30% too narrow, by our tests."], "structure": {"cell": {"a": 4.005, "c": 21.341}, "sites": [["Ba", "2a", 0, 0, 0], ["Ba", "4e", 0, 0, 0.1833], ["Ti", "4e", 0, 0, 0.405], ["O", "2b", 0, 0, 0.5], ["O", "4e", 0, 0, 0.3142], ["O", "8g", 0, 0.5, 0.0945]], "relaxed_in": "r²SCAN", "starting_structure": "a calculated one from the Alexandria database"}, "values": {"refractive_index_at_long_wavelengths": 2.18, "electronic_permittivity": 4.76, "refractive_index_at_589_nm": 2.26, "refractive_index_at_589_nm_by_polarisation": {"across c": 2.24, "along c": 2.29}, "birefringence_at_long_wavelengths": 0.041, "birefringence_at_589_nm": 0.043, "abbe_number": 20, "onset_of_direct_absorption_at_1_per_μm_eV": 3.48, "onset_above_band_gap_eV": 0.09, "onset_of_direct_absorption_at_10_per_μm_eV": 4.12, "direct_absorption_at_589_nm_per_μm": 0, "efficiency_of_an_ideal_solar_cell_0.5_μm_thick_by_direct_absorption_percent": 1.0}, "ground_state": {"method": "r²SCAN", "program": "dft", "energy_above_hull_meV_per_atom": 7, "magnetic_order": "none"}, "notes_on_the_results": {"notes": ["Every transition is moved up by 1.06 eV, which makes the least direct gap 3.42 eV, as in HSE06. The band gap in HSE06 is 3.39 eV, and without phonons nothing is absorbed between the two.", "The transition across r²SCAN's least direct gap, at the zone-boundary point k = (0, 0, 1), is weak: its Kane energy 2|p|²/m is 0.42 eV, as a mean over polarisations (0.63 across c and 0.00 along c). That is summed over the 2 transitions within about 0.03 eV of the lowest. The first transition at that point whose mean Kane energy is 1 eV or more lies 0.52 eV higher.", "Some polarisation reaches 1 per μm at 3.45 eV, and at 4.02 eV all of them do, a spread of 0.57 eV. By axis, it is first reached at 3.45 eV across c and 4.02 eV along c.", "Up to 10 eV, the mean ε₂, smoothed, has peaks of 6.8 at 5.7 eV and 5.7 at 8.5 eV."]}, "run_times": {"this_property": ["HSE06 single point with band energies (12 atoms, 64 k-points, bands at 2 k-points): 14 min on 16 vCPUs (Intel Xeon).", "r²SCAN single point with independent-particle optics, 2 runs (12 atoms, 100 k-points): 12 s (1 k-point for the optics, 43 empty bands) and 3.8 min (62 empty bands) on 4 vCPUs (Intel Xeon).", "Together these used 4.0 vCPU-hours."]}}